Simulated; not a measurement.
{"formula": "HfZr2Ga2", "space_group": "P4/mbm", "property": "relaxed structure and formation energy", "method": {"name": "r²SCAN", "program": "dft", "known_error": "On alloys and other crystals with few anions or none in our tests, it missed measured formation enthalpies by 0.05 eV per atom and volumes by 1.5% on average. Its competing phases and elements may have used any of our builds. Put on one zero, their energies agreed within 0.13 meV per atom in nine of ten, but about one magnetic run in fifty ended in another state."}, "notes": ["A learned potential took the relaxation's first steps, and DFT finished it. No distortion of lower symmetry was looked for, except any that an order of spins or orbitals brings, so the crystal may be unstable against one.", "The values with spin–orbit coupling rest on a further run, with no atom moved and the spins started along c. All the others leave it out.", "The hull is built from a list of measured and predicted phases of these elements, in the same method. Most of those were relaxed by a learned potential and then loosely by DFT, which in a few left the potential's cell as it was.", "In our tests the cohesive energies of 22 transition metals missed by 0.4 eV per atom on average, and a compound carries its elements' errors in proportion.", "The states at the Fermi level are averaged over about 0.1 eV.", "The formation energy is relative to hcp Hf, ω-Zr (lower in r²SCAN than its usual form) and α-Ga.", "Our list of phases has no other structure of this formula, so none was compared."], "caution": "Some of these results are doubtful; see the notes after them.", "structure": {"cell": {"a": 7.257, "c": 3.741}, "sites": [["Hf", "2a", 0, 0, 0], ["Zr", "4h", 0.1754, 0.6754, 0.5], ["Ga", "4g", 0.3757, 0.8757, 0]], "relaxed_in": "r²SCAN", "before_relaxation": {"source": "a calculated one from the Alexandria database", "space_group": "P4/mbm", "cell": {"a": 7.29, "c": 3.741}, "sites": [["Hf", "2a", 0, 0, 0], ["Zr", "4h", 0.1759, 0.6759, 0.5], ["Ga", "4g", 0.3756, 0.8756, 0]]}}, "values": {"formation_energy_eV_per_atom": -0.6, "energy_above_hull_meV_per_atom": 0, "cohesive_energy_eV_per_atom": 5.28, "band_gap_eV": 0.0, "states_at_fermi_level_per_eV_per_atom": 0.86, "unenhanced_sommerfeld_coefficient_mJ_per_K2_per_mol_of_atoms": 2.03, "density_g_per_cm3": 8.44, "volume_Å3_per_atom": 19.7, "magnetic_order": "ferromagnetic", "kind_of_order_is_decided_in_this_method": false, "net_moment_μB_per_formula_unit": 1.04, "formation_energy_with_spin_orbit_eV_per_atom": -0.601, "band_gap_with_spin_orbit_eV": 0.0, "states_at_fermi_level_with_spin_orbit_per_eV_per_atom": 0.85, "dimensions_of_bonding": 3, "is_polar": false, "nearest_neighbours_Å": {"Ga–Ga": 2.55, "Zr–Ga": 2.78, "Hf–Ga": 2.87}, "neighbours": {"Hf": "4 Ga at 2.87 Å, 8 Zr at 3.27 Å and 2 Hf at 3.74 Å", "Zr": "6 Ga (2 at 2.78 and 4 at 2.89 Å), 4 Hf at 3.27 Å and 7 Zr (1 at 3.60, 2 at 3.74 and 4 at 3.79 Å)", "Ga": "1 Ga at 2.55 Å, 6 Zr (2 at 2.78 and 4 at 2.89 Å) and 2 Hf at 2.87 Å"}, "lowest_mixture_of_other_formulas": [{"formula": "Hf2Zr3Ga3", "space_group": "P6_3/mcm", "share_of_atoms": 0.8, "formation_energy_eV_per_atom": -0.564, "structure_is_by_analogy": true}, {"formula": "ZrGa", "space_group": "I4_1/amd", "share_of_atoms": 0.2, "formation_energy_eV_per_atom": -0.724, "structure_is_from": "the Materials Project"}], "energy_above_that_mixture_meV_per_atom": -4}, "notes_on_the_results": {"notes": ["The relaxed crystal is itself among the listed phases, one from Alexandria.", "The magnetic order is undecided, since the lowest states are too close to rank with confidence. DFT often gives a metal weak moments that the real one lacks, so this one's may not be real."]}, "run_times": {"relaxation_and_ground_state": ["The learned potential PET-MAD, first guess at the structure, which DFT may not use (10 atoms): 14 s on 4 vCPUs (AMD EPYC).", "r²SCAN single point, 9 runs (10 atoms): from 8 s (160 k-points, light settings) to 60 s (160 k-points, spin-polarised, light settings) on 4 vCPUs (AMD EPYC), summing to 4.1 min.", "r²SCAN single point, 14 runs (spin-polarised): from 12 s (10 atoms, 160 k-points, light settings) to 41 s (20 atoms, 250 k-points) on 16 vCPUs (AMD EPYC), summing to 4.9 min.", "r²SCAN relaxation, 4 runs (spin-polarised): from 18 s (10 atoms, 180 k-points, 5 steps) to 62 s (20 atoms, 250 k-points, 5 steps) on 16 vCPUs (AMD EPYC), summing to 2.2 min.", "r²SCAN single point with band energies (10 atoms, 500 k-points, bands at 138 k-points, spin-polarised): 35 s on 16 vCPUs (AMD EPYC).", "r²SCAN single point with density of states (10 atoms, 108 k-points, 864-point k-mesh for the density of states, spin-polarised): 16 s on 16 vCPUs (AMD EPYC).", "r²SCAN+SOC single point with density of states (10 atoms, 108 k-points, 864-point k-mesh for the density of states): 37 s on 16 vCPUs (AMD EPYC).", "Together these used 2.6 vCPU-hours."]}}